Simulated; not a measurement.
{"formula": "Ca2Ir2Ge2B", "space_group": "C2/m", "property": "relaxed structure and formation energy", "method": {"name": "r²SCAN", "program": "dft", "known_error": "On alloys and other crystals with few anions or none in our tests, it missed measured formation enthalpies by 0.05 eV per atom and volumes by 1.5% on average. Its competing phases and elements may have used any of our builds. Put on one zero, their energies agreed within 0.13 meV per atom in nine of ten, but about one magnetic run in fifty ended in another state."}, "notes": ["A learned potential took the relaxation's first steps, and DFT finished it. No distortion of lower symmetry was looked for, except any that an order of spins or orbitals brings, so the crystal may be unstable against one.", "The values with spin–orbit coupling rest on a further run, with no atom moved. All the others leave it out.", "The hull is built from a list of measured and predicted phases of these elements, in the same method. Most of those were relaxed by a learned potential and then loosely by DFT, which in a few left the potential's cell as it was.", "In our tests the cohesive energies of 22 transition metals missed by 0.4 eV per atom on average, and a compound carries its elements' errors in proportion.", "The states at the Fermi level are averaged over about 0.1 eV.", "Our list of phases has no other structure of this formula, so none was compared."], "structure": {"cell": {"a": 11.108, "b": 4.248, "c": 7.145, "beta": 129.44}, "sites": [["Ca", "4i", 0.4344, 0, 0.1684], ["Ir", "4i", 0.2044, 0, 0.3116], ["Ge", "4i", 0.1561, 0, 0.6044], ["B", "2a", 0, 0, 0]], "relaxed_in": "r²SCAN", "before_relaxation": {"source": "a guess, made by putting other elements into another crystal's structure, and relaxing or resizing it with learned potentials", "space_group": "C2/m", "cell": {"a": 11.1, "b": 4.252, "c": 7.138, "beta": 129.59}, "sites": [["Ca", "4i", 0.4343, 0, 0.1699], ["Ir", "4i", 0.2039, 0, 0.3138], ["Ge", "4i", 0.1581, 0, 0.6128], ["B", "2a", 0, 0, 0]]}}, "values": {"formation_energy_eV_per_atom": -0.783, "energy_above_hull_meV_per_atom": 0, "cohesive_energy_eV_per_atom": 5.41, "band_gap_eV": 0.0, "states_at_fermi_level_per_eV_per_atom": 0.25, "unenhanced_sommerfeld_coefficient_mJ_per_K2_per_mol_of_atoms": 0.58, "density_g_per_cm3": 7.92, "volume_Å3_per_atom": 18.6, "magnetic_order": "none", "formation_energy_with_spin_orbit_eV_per_atom": -0.773, "band_gap_with_spin_orbit_eV": 0.0, "states_at_fermi_level_with_spin_orbit_per_eV_per_atom": 0.23, "dimensions_of_bonding": 3, "is_polar": false, "nearest_neighbours_Å": {"Ir–B": 1.92, "Ir–Ge": 2.47, "Ca–B": 2.76}, "neighbours": {"Ca": "2 B at 2.76 Å (101° apart), 5 Ge (1 at 3.16, 2 at 3.20 and 2 at 3.25 Å) and 6 Ir at 3.26 to 3.45 Å [1 more Ge at 3.73 Å]", "Ir": "1 B at 1.92 Å, 3 Ge at 2.47 Å, 2 Ir at 3.05 Å and 6 Ca at 3.26 to 3.45 Å", "Ge": "3 Ir at 2.47 Å, 1 Ge at 2.77 Å and 5 Ca (1 at 3.16, 2 at 3.20 and 2 at 3.25 Å) [1 more Ca at 3.73 Å]", "B": "2 Ir at 1.92 Å (180° apart) and 4 Ca at 2.76 Å [BIr₂Ca₄ octahedron, uneven bonds, angles 79 to 101°]"}, "shortest_distances_of_other_pairs_Å": {"Ca–Ca": 3.52}, "lowest_mixture_of_other_formulas": [{"formula": "CaIr2B2", "space_group": "Fddd", "share_of_atoms": 0.357, "formation_energy_eV_per_atom": -0.779, "structure_is_from": "the Materials Project"}, {"formula": "CaIr2Ge2", "space_group": "I4/mmm", "share_of_atoms": 0.357, "formation_energy_eV_per_atom": -0.736, "structure_is_from": "the Materials Project"}, {"formula": "CaGe", "space_group": "Cmcm", "share_of_atoms": 0.286, "formation_energy_eV_per_atom": -0.757, "structure_is_from": "the Materials Project"}], "energy_above_that_mixture_meV_per_atom": -26}, "notes_on_the_results": {"notes": ["The formation energy is relative to fcc Ca, fcc Ir, diamond Ge and α-rhombohedral B.", "The relaxed crystal is itself among the listed phases, one built by analogy with a form of Ca₂Ir₂Si₂B.", "No moments survive from a start with parallel spins."]}, "run_times": {"relaxation_and_ground_state": ["The learned potential PET-MAD, first guess at the structure, which DFT may not use (7 atoms): 15 s on 4 vCPUs (AMD EPYC).", "r²SCAN single point, 3 runs (7 atoms): from 11 s (288 k-points, light settings) to 21 s (288 k-points, spin-polarised, light settings) on 4 vCPUs (AMD EPYC), summing to 45 s.", "r²SCAN single point (7 atoms, 720 k-points): 11 s on 16 vCPUs (AMD EPYC).", "r²SCAN relaxation (7 atoms, 288 k-points, 6 steps): 11 s on 16 vCPUs (AMD EPYC).", "r²SCAN single point with band energies (7 atoms, 360 k-points, bands at 477 k-points): 13 s on 16 vCPUs (AMD EPYC).", "r²SCAN single point with density of states (7 atoms, 144 k-points, 1,152-point k-mesh for the density of states): 9 s on 16 vCPUs (AMD EPYC).", "r²SCAN+SOC single point with density of states (7 atoms, 144 k-points, 1,152-point k-mesh for the density of states): 28 s on 16 vCPUs (AMD EPYC).", "Together these used 23 vCPU-minutes."]}}